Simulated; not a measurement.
{"formula": "ScMg3Zn8", "space_group": "R3m", "property": "orbital make-up of the electronic states", "method": {"name": "r²SCAN, with Löwdin's projections of the states", "program": "our DFT code", "known_error": "In our tests on 61 crystals, our DFT code and VASP agreed within 0.05 eV on a centre and 1 point on a share nine times in ten, but another choice of orbitals often changes a share by 10 to 60% of itself, and typically moves a centre by 0.1 eV, or by 0.3 for an early metal's d and 0.7 for a metal's p."}, "notes": ["Our DFT code projects the states on free atoms' orbitals, made orthogonal by Löwdin's method, and our own script averages over energy, so counts and shares are approximate.", "A shell's centre is the mean energy of the middle 80% of its filled states, over all its element's atoms, and its marks are the means around their 10% and 90% points. Its count includes its share of the bonds, so a formally empty shell has one too.", "In our tests against measurement (in arXiv:1505.05245 and arXiv:2007.11150), r²SCAN put the d states of Zn and Cd 1.6 to 3.2 eV too high.", "Energies are from the Fermi level, and states are counted down to −17 eV. A shell may have gaps between its marks, so its centre is a mean and needn't be a level. Weight in a distant band can pull a mark far out, and the centre too.", "Densities of states are of both spins, and are converged to about 5%, except beside narrow peaks and in dips. Those at the Fermi level are averaged over about 0.1 eV, so beside a steep edge they take in its tail.", "The d shell of Sc is wide enough to take in part of the neighbours' states, so its weight in the filled states and at the Fermi level can be too high."], "caution": "Some of these results are doubtful; see the notes after them.", "values": {"filled_shells": {"Sc 3d": {"electrons_per_atom": 2.4, "centre_eV": -1.69, "lower_mark_eV": -5.6, "upper_mark_eV": -0.2}, "Zn 3d": {"electrons_per_atom": 10.0, "centre_eV": -7.88, "lower_mark_eV": -8.5, "upper_mark_eV": -7.4}}, "states_at_the_fermi_level_per_eV_per_atom": 0.34, "mean_states_per_eV_per_atom_in_ranges_from_the_fermi_level": {"−1.5 to 0 eV": 0.3, "−0.3 to 0 eV": 0.33, "0 to 0.3 eV": 0.3, "0 to 1.5 eV": 0.43}, "shares_at_the_fermi_level_percent": {"Sc 3d": 30, "Zn 3d": 2, "the rest": 68}, "states_at_the_fermi_level_per_eV_per_atom_of_its_element": {"Sc 3d": 1.21, "Zn 3d": 0.009}}, "structure": {"cell": {"a": 5.157, "c": 25.304}, "sites": [["Sc", "3a", 0, 0, 0], ["Mg", "3a", 0, 0, 0.1243], ["Mg", "3a", 0, 0, 0.4986], ["Mg", "3a", 0, 0, 0.6236], ["Zn", "3a", 0, 0, 0.312], ["Zn", "3a", 0, 0, 0.8123], ["Zn", "9b", 0.1664, 0.8336, 0.3953], ["Zn", "9b", 0.1659, 0.8341, 0.8953]], "relaxed_in": "r²SCAN", "starting_structure": "a calculated one from the Alexandria database"}, "ground_state": {"method": "r²SCAN", "program": "our DFT code", "energy_above_hull_meV_per_atom": 16, "magnetic_order": "none"}, "notes_on_the_results": {"notes": ["Within 1.5 eV of the Fermi level the density of states, per eV and atom and averaged over about 0.1 eV, is highest (0.59) at +0.95 eV. Within 1.5 eV of the Fermi level it is lowest (0.21) at −1.30 eV.", "The rest of the states lies in shells that aren't named, such as most elements' outer s, or in no orbital, as between the atoms. At the Fermi level it is so large that the named shells are a poor description. Most metals' empty p shells aren't projected on, so their neighbours' counts and shares take in part of that weight.", "The remaining notes are on the crystal's structure and ground state.", "The crystal lies 16 meV per atom above another structure of this formula, one from the Materials Project in space group P3m1."]}, "run_times": {"this_property": ["Our DFT code, r²SCAN single point with density of states (12 atoms, 8×8×8 k-mesh, 15×15×15 k-mesh for the density of states): 1.9 min on 16 vCPUs (Intel Xeon)."]}}